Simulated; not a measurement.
{"formula": "CaEuPd4Tl2", "space_group": "P-6m2", "property": "relaxed structure and formation energy", "method": {"name": "r²SCAN", "program": "our DFT code", "known_error": "On alloys and other crystals with few anions or none in our tests, it missed measured formation enthalpies by 0.05 eV per atom and volumes by 1.5% on average. Its competing phases and elements may have used any of our builds. Put on one zero, their energies agreed within 0.13 meV per atom in nine of ten, but about one magnetic run in fifty ended in another state."}, "notes": ["A learned potential took the relaxation's first steps, and DFT finished it. No distortion of lower symmetry was looked for, except any that an order of spins or orbitals brings, so the crystal may be unstable against one.", "The values with spin–orbit coupling rest on a further run, with no atom moved and the spins started along c. All the others leave it out. In our tests on six compounds, our DFT code and VASP differed by 0.01 eV per atom on average in the coupling's effect on the formation energy.", "The hull is built from a list of measured and predicted phases of these elements, in the same method. Most of those were relaxed by a learned potential and then loosely by DFT, which in a few left the potential's cell as it was.", "In our tests the cohesive energies of 22 transition metals missed by 0.4 eV per atom on average, and a compound carries its elements' errors in proportion.", "Without spin–orbit coupling, which lowers free atoms of Tl, Pb, Bi and Po, the cohesive energy is too high.", "The states at the Fermi level are averaged over about 0.1 eV.", "A label such as Pd1 counts that element's sites, in the structure's order.", "Our list of phases has no other structure of this formula, so none was compared.", "r²SCAN puts Eu's filled 4f levels too high, which narrows the gap of a compound of divalent Eu or closes it, and its volume can be 5% too small. It also binds trivalent Eu too weakly, by about 0.6 eV for each Eu atom beyond its usual error, in our test against measurement.", "r²SCAN can choose the wrong magnetic order in a metal."], "caution": "Some of these results are doubtful; see the notes after them.", "structure": {"cell": {"a": 4.682, "c": 9.033}, "sites": [["Ca", "1a", 0, 0, 0], ["Eu", "1d", "1/3", "2/3", 0.5], ["Pd", "2g", 0, 0, 0.33], ["Pd", "2h", "1/3", "2/3", 0.1626], ["Tl", "2i", "2/3", "1/3", 0.2448]], "relaxed_in": "r²SCAN", "before_relaxation": {"source": "a calculated one from the Open Quantum Materials Database", "space_group": "P-6m2", "cell": {"a": 4.697, "c": 8.957}, "sites": [["Ca", "1a", 0, 0, 0], ["Eu", "1d", "1/3", "2/3", 0.5], ["Pd", "2g", 0, 0, 0.3351], ["Pd", "2h", "1/3", "2/3", 0.1641], ["Tl", "2i", "2/3", "1/3", 0.2492]]}}, "values": {"formation_energy_eV_per_atom": -0.574, "energy_above_hull_meV_per_atom": 12, "cohesive_energy_eV_per_atom": 3.68, "band_gap_eV": 0.0, "states_at_fermi_level_per_eV_per_atom": 0.54, "unenhanced_sommerfeld_coefficient_mJ_per_K2_per_mol_of_atoms": 1.27, "density_g_per_cm3": 9.94, "volume_Å3_per_atom": 21.43, "magnetic_order": "ferromagnetic", "kind_of_order_is_decided_in_this_method": false, "net_moment_μB_per_formula_unit": 7.03, "formation_energy_with_spin_orbit_eV_per_atom": -0.588, "band_gap_with_spin_orbit_eV": 0.0, "states_at_fermi_level_with_spin_orbit_per_eV_per_atom": 0.68, "dimensions_of_bonding": 3, "is_polar": false, "nearest_neighbours_Å": {"Pd–Tl": 2.8, "Ca–Pd": 2.98, "Eu–Pd": 3.05}, "neighbours": {"Ca": "8 Pd (2 at 2.98 and 6 at 3.08 Å) and 6 Tl at 3.49 Å", "Eu": "8 Pd (2 at 3.05 and 6 at 3.11 Å) and 6 Tl at 3.55 Å", "Pd1": "3 Tl at 2.81 Å, 1 Ca at 2.98 Å, 4 Pd (1 at 3.07 and 3 at 3.10 Å) and 3 Eu at 3.11 Å", "Pd2": "3 Tl at 2.80 Å, 4 Pd (1 at 2.94 and 3 at 3.10 Å), 1 Eu at 3.05 Å and 3 Ca at 3.08 Å", "Tl": "6 Pd (3 at 2.80 and 3 at 2.81 Å), 3 Ca at 3.49 Å and 3 Eu at 3.55 Å"}, "lowest_mixture_of_other_formulas": [{"formula": "EuPd2Tl", "space_group": "Pmma", "share_of_atoms": 0.5, "formation_energy_eV_per_atom": -0.604, "structure_is_by_analogy": true}, {"formula": "CaPd3Tl2", "space_group": "P6mm", "share_of_atoms": 0.25, "formation_energy_eV_per_atom": -0.471, "structure_is_from": "our own calculations"}, {"formula": "CaPd2", "space_group": "Fd-3m", "share_of_atoms": 0.125, "formation_energy_eV_per_atom": -0.716, "structure_is_from": "the Materials Project"}, {"formula": "CaPdTl", "space_group": "P-62m", "share_of_atoms": 0.125, "formation_energy_eV_per_atom": -0.615, "structure_is_from": "OQMD"}], "energy_above_that_mixture_meV_per_atom": 12}, "notes_on_the_results": {"notes": ["The formation energy is relative to fcc Ca, distorted bcc Eu (antiferromagnetic in r²SCAN), fcc Pd (ferromagnetic in r²SCAN, unlike the real metal; the moments lower that metal by about 10 meV per Pd atom) and hcp Tl.", "The magnetic order is undecided, since the lowest states are too close to rank with confidence."]}, "run_times": {"relaxation_and_ground_state": ["The learned potential PET-OMat, first guess at the structure, which DFT may not use (8 atoms): 7 s on 4 vCPUs (AMD EPYC).", "Our DFT code, r²SCAN single point, 4 runs (spin-polarised): from 8 s (8 atoms, 75 k-points) to 47 s (8 atoms, 726 k-points) on 4 vCPUs (AMD EPYC), summing to 1.9 min.", "Our DFT code, r²SCAN single point, 3 runs (16 atoms, spin-polarised): from 14 s to 18 s (both of those: 128 k-points, light settings) on 16 vCPUs (AMD EPYC), summing to 49 s.", "Our DFT code, r²SCAN relaxation, 3 runs (spin-polarised): from 9 s (8 atoms, 256 k-points, 5 steps) to 19 s (16 atoms, 363 k-points, 4 steps) on 16 vCPUs (AMD EPYC), summing to 43 s.", "Our DFT code, r²SCAN single point with band energies (8 atoms, 726 k-points, bands at 128 k-points, spin-polarised): 16 s on 16 vCPUs (AMD EPYC).", "Our DFT code, r²SCAN single point with density of states (8 atoms, 144 k-points, 1,152-point k-mesh for the density of states, spin-polarised): 10 s on 16 vCPUs (AMD EPYC).", "Our DFT code, r²SCAN+SOC single point with density of states (8 atoms, 144 k-points, 1,152-point k-mesh for the density of states): 23 s on 16 vCPUs (AMD EPYC).", "Together these used 46 vCPU-minutes."]}}